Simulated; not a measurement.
{"formula": "Fe4Rh2Pd2Pt", "space_group": "C2/m", "property": "Bader charges", "method": {"name": "r²SCAN, with Bader's analysis of the density", "program": "our DFT code", "known_error": "In our tests on over 100 crystals, our DFT code's and VASP's mean charges of an element differed by 0.01 e in the median, and by about 0.3 e at most, in perchlorates, where our DFT code's match a calculation with all the electrons."}, "notes": ["Sites are numbered by element in the order of the structure's list, and are given only where an element's atoms differ by 0.05 e or more.", "A Bader charge is not an oxidation state: in a salt it's usually smaller, and in an alloy it also counts how the atoms share the space.", "Our own script averages the atoms' charges, and gives any maximum of the density on a bond between two like atoms of a non-metal or metalloid to those atoms.", "Electrons between the atoms, as in an electride, count as an atom's unless the density has a maximum there.", "The values leave out spin–orbit coupling.", "The remaining notes are on the crystal's structure and ground state.", "r²SCAN puts the magnetic metals Cr, Fe and Co too low in energy beside many of their compounds, so one that has been made can seem unstable, most of all where that element is among its competing phases.", "The magnetic orders were compared without spin–orbit coupling, which is strong on Rh, and can change which is lowest.", "r²SCAN can give a metal moments that are too large, or that the real one lacks, and can choose the wrong order."], "values": {"mean_charges_e": {"Fe": 0.6, "Rh": -0.5, "Pd": -0.32, "Pt": -0.75}, "charges_of_unlike_sites_e": {"Fe1": 0.55, "Fe2": 0.65}, "mean_basin_volumes_Å3": {"Fe": 10.9, "Rh": 16.1, "Pd": 15.0, "Pt": 17.9}}, "structure": {"cell": {"a": 11.728, "b": 3.663, "c": 6.085, "beta": 108.59}, "sites": [["Fe", "4i", 0.2271, 0, 0.334], ["Fe", "4i", 0.4466, 0, 0.6697], ["Rh", "4i", 0.1126, 0, 0.6525], ["Pd", "4i", 0.332, 0, 0.9915], ["Pt", "2a", 0, 0, 0]], "relaxed_in": "r²SCAN", "starting_structure": "a calculated one from the Alexandria database"}, "ground_state": {"method": "r²SCAN", "program": "our DFT code", "energy_above_hull_meV_per_atom": 95, "magnetic_order": "ferromagnetic"}, "run_times": {"this_property": ["Our DFT code, r²SCAN single point with Bader charges (9 atoms, 784 k-points, spin-polarised): 2.6 min on 16 vCPUs (Intel Xeon)."]}}